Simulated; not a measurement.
{"formula": "PrNb3O9", "space_group": "P2_1/c", "property": "elastic stiffness", "method": {"name": "r²SCAN, from the stresses under strains of about 1% with the atoms relaxed, at 0 K", "program": "our DFT code", "known_error": "In our tests of r²SCAN on semiconductors and insulators without moments, the bulk modulus was typically 6% from the measured one (167 crystals), and the shear modulus 4%, mostly too high (57)."}, "notes": ["The constants are the independent ones, in Voigt's notation, with x along a and y in the plane of a and b.", "The first three moduli are a polycrystal's, as Hill's means of Reuss's and Voigt's bounds, and they give the sound speeds and the Debye temperature. The hydrostatic bulk modulus is a single crystal's, in the limit of zero pressure. The minimum conductivity is Cahill's estimate of what vibrations alone would carry in the same solid fully disordered, at high temperature, and isn't the crystal's.", "An elastically stable crystal can still have unstable vibrations.", "With 4f held in the core, any softening from those electrons' order or their response to a strain is left out. In our tests on 19 such crystals of trivalent lanthanides, eight of them elements, the bulk modulus was typically 4% from the measured one.", "The remaining notes are on the crystal's structure and ground state.", "Pr is calculated as trivalent, with its 4f electrons held in the core, so their moment and levels are left out. Its PAW file is pslibrary's, regenerated with an added f projector that was set by agreement with VASP.", "Pr's filled 4f level can really lie above the anions' bands, and narrow the gap greatly.", "The gap in r²SCAN is usually too narrow, unless a real 4f level lies inside it."], "structure": {"cell": {"a": 5.404, "b": 7.645, "c": 16.4, "beta": 92.13}, "sites": [["Pr", "4e", 0.032, 0.2499, 0.4675], ["Nb", "4e", 0.0078, 0.0294, 0.2487], ["Nb", "4e", 0.4726, 0.0178, 0.6003], ["Nb", "4e", 0.4797, -0.0015, 0.1007], ["O", "4e", 0.0947, 0.2451, 0.7418], ["O", "4e", 0.1516, 0.5516, 0.6437], ["O", "4e", 0.1559, 0.5588, 0.1438], ["O", "4e", 0.2667, 0.5367, 0.4827], ["O", "4e", 0.2671, 0.5351, 0.983], ["O", "4e", 0.315, 0.5483, 0.8112], ["O", "4e", 0.3193, 0.5529, 0.3101], ["O", "4e", 0.3549, 0.2488, 0.0814], ["O", "4e", 0.4439, 0.2488, 0.9045]], "relaxed_in": "r²SCAN", "starting_structure": "a measured one from the Crystallography Open Database"}, "values": {"bulk_modulus_GPa": 131, "shear_modulus_GPa": 75.2, "young_modulus_GPa": 189, "poisson_ratio": 0.26, "elastically_stable": true, "elastic_constants_GPa": {"C11": 237, "C12": 77.8, "C13": 111, "C22": 229, "C23": 61.5, "C33": 218, "C44": 56.9, "C55": 103, "C66": 82.2, "C15": -0.4, "C25": 11.4, "C35": -0.6, "C46": -2.8}, "density_g_per_cm3": 5.53, "hydrostatic_bulk_modulus_GPa": 130, "bulk_modulus_bounds_GPa": [130, 132], "shear_modulus_bounds_GPa": [72.9, 77.4], "universal_anisotropy_index": 0.31, "bulk_over_shear_modulus": 1.74, "young_moduli_along_x_y_z_GPa": [170, 198, 163], "linear_compressibilities_along_x_y_z_per_TPa": [1.96, 2.98, 2.74], "longitudinal_sound_speed_km_per_s": 6.46, "transverse_sound_speed_km_per_s": 3.69, "mean_sound_speed_km_per_s": 4.1, "debye_temperature_K": 519, "minimum_lattice_thermal_conductivity_W_per_m_K": 1.4}, "ground_state": {"method": "r²SCAN", "program": "our DFT code", "energy_above_hull_meV_per_atom": 0, "magnetic_order_without_4f_moments": "none"}, "run_times": {"this_property": ["Our DFT code, r²SCAN relaxation in a fixed cell for the elastic constants, 9 runs (52 atoms, 30 k-points): from 50 s (4 steps) to 2.6 min (8 steps) on 16 vCPUs (Intel Xeon), summing to 14 min."]}}